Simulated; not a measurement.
{"formula": "VO2", "space_group": "C2/m", "property": "barrier to an ion's migration", "of": {"ion": "O", "charge": -2, "mechanism": "vacancy", "path": "the easiest that leads in all three directions"}, "method": {"name": "r²SCAN+U (U = 1 eV on V) in a supercell, on paths from nudged elastic bands in the learned potential PET-OMat", "program": "The DFT code, with UPET 0.3.1 and ASE 3.30 for the paths", "known_error": "For doubly charged ions in magnets we have compared only two barriers with measurements, and r²SCAN+U was within the measured range for Co in CoO, and 0.4 eV above it for Ni in NiO, where half of that came from a saddle that ended in a higher electronic state."}, "notes": ["The search ran in the learned potential PET-OMat, in a supercell of 72 atoms that repeats every 8.9 Å, with the crystal's lattice held. The vacancy is made by removing O²⁻, against a uniform background charge.", "The remaining notes are on the crystal's structure and ground state.", "A real form can lie above another if it is made at high pressure or temperature. DFT can also misrank two forms, as r²SCAN puts rutile above anatase, and hcp Co above bcc.", "r²SCAN+U can choose the wrong magnetic order, or give one to a crystal that really has none.", "A U can give moments to a compound with one d electron that really has none, as it does the metal SrVO₃, and VO₂, whose ions really pair."], "caution": "The crystal's structure or ground state is in some doubt; see the notes after the results.", "structure": {"cell": {"a": 8.878, "b": 5.993, "c": 4.458, "beta": 90.48}, "sites": [["V", "4g", 0, 0.2396, 0], ["V", "4i", 0.2582, 0, 0.4866], ["O", "4i", 0.0972, 0, 0.7979], ["O", "4i", 0.3956, 0, 0.1997], ["O", "8j", 0.149, 0.2561, 0.2984]], "relaxed_in": "r²SCAN+U (U = 1 eV on V)", "starting_structure": "a calculated one from the Materials Project"}, "values": {"barrier_in_all_three_directions_eV": null}, "ground_state": {"method": "r²SCAN+U", "program": "dft", "energy_above_hull_meV_per_atom": 9, "magnetic_order": "ferromagnetic", "kind_of_order_is_decided_in_this_method": false}, "notes_on_the_results": {"notes": ["No barrier is given, since with the charge of O as a simple ion, the saddle's supercell has no gap left, so either that isn't its charge or the supercell is too small.", "As the potential relaxes it in this supercell, without DFT, the vacancy is lowest at O1. It is 0.01 eV higher at O2 and 0.11 eV higher at O3. In r²SCAN+U, O1 is the lowest, and O2 is 0.04 eV higher and O3 is 0.19 eV higher.", "Energies are counted from the vacancy's lowest form, and the potential's values, in the same supercell, are in brackets. Those values and all of the potential's other figures below come from structures that the potential relaxed and DFT didn't. The vacancy's hops calculated in r²SCAN+U are one from O2 to O2, of 2.58 Å along [1 0 −2], with its saddle at 0.21 eV (1.17); one from O1 to O3, of 2.70 Å along ⟨221⟩, at 0.75 eV (1.16); one from O2 to O3, of 2.71 Å along ⟨2 2 −1⟩, at 0.88 eV (1.21); one from O2 to O3, of 2.72 Å along ⟨221⟩, at 0.93 eV (1.15); one from O1 to O3, of 2.75 Å, at 0.94 eV (1.26).", "The potential's own energies, on structures that it relaxed and DFT didn't, give 1.26 eV in this supercell. DFT has no energy for the saddle that limits the path, so none of its figures counts as a value.", "In the supercell the potential has 1.16 eV for the saddle that limits its own easiest path, and on the same structures, with no atom moved, a second potential, MACE-MPA-0, has 0.90 eV.", "The remaining notes are on the crystal's structure and ground state.", "The crystal lies 9 meV per atom above another structure of this formula, one from our own calculations in space group P2_1/c.", "The magnetic order is undecided, since the lowest states are too close to rank with confidence.", "The gap depends on the order: in r²SCAN+U and on the same k-points, another state, with opposed spins and no net moment, has a gap that is 0.49 eV wider."]}, "run_times": {"this_property": ["The learned potential PET-OMat, relaxations and nudged elastic bands for a vacancy's hops, then single points of the smaller cell in MACE-MPA-0 (71 atoms, at least 11 paths, minima and saddles relaxed again with 287 atoms): 4.7 min on 16 vCPUs (AMD EPYC).", "The learned potential PET-OMat, finite-difference Hessian to precondition DFT's steps, 8 runs (71 atoms): 31 to 71 s each on 4 vCPUs, summing to 7.5 min.", "r²SCAN+U single point, 35 runs (71 atoms, 6 k-points, spin-polarised, charged cell): 29 s to 1.7 min each on 16 vCPUs, summing to 26 min.", "Together these used 8.6 vCPU-hours."]}}